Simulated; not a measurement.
{"formula": "C9H16O3", "space_group": "P2_1", "property": "effective masses", "method": {"name": "r²SCAN+rVV10 without spin–orbit coupling or phonons, as the bare bands' conductivity masses, averaged over each edge's carriers at 300 K", "program": "The DFT code and BoltzTraP2 26.3.1"}, "notes": ["A carrier's mass is the harmonic mean over directions.", "The distance to the next band is the least at one k-point, among the states within 0.1 eV of the edge.", "A density-of-states mass gives the effective density of states at 300 K, and can lie under the conductivity mass where a band isn't parabolic.", "Values are capped at 50 mₑ. A heavier mass is only rough, and the interpolation's noise can make it far too light.", "Coordinates of k are in the reciprocal axes of the conventional cell.", "The remaining notes are on the crystal's structure and ground state.", "In a crystal of molecules, the gap in r²SCAN+rVV10 was typically 35 to 45% narrower than by G₀W₀ in our tests."], "values": {"electron_mass_mₑ": 4.0, "electron_masses_by_direction_mₑ": {"along b": 2.1, "along a": 3.6, "normal to the ab plane": "over 50"}, "electron_density_of_states_mass_mₑ": 5.2, "effective_density_of_conduction_states_at_300_K_per_cm3": 3e+20, "conduction_bottom_at": "Γ", "distance_to_the_next_conduction_band_eV": 0.05, "hole_mass_mₑ": 19, "hole_masses_by_direction_mₑ": {"along b": 7.4, "normal to the ab plane": "over 50", "along a": "over 50"}, "hole_density_of_states_mass_mₑ": 17, "effective_density_of_valence_states_at_300_K_per_cm3": 1.7e+21, "valence_top_at": "near k = (0.31, 0, 0.12)", "distance_to_the_next_valence_band_eV": 0.0}, "structure": {"cell": {"a": 4.633, "b": 11.45, "c": 8.56, "beta": 101.23}, "sites": [["C", "2a", 0.0754, 0, 0.163], ["C", "2a", 0.0789, 0.4388, 0.7182], ["C", "2a", 0.0701, 0.6032, 0.1035], ["C", "2a", 0.0956, 0.4892, 0.012], ["C", "2a", 0.1509, 0.128, 0.2031], ["C", "2a", 0.2089, 0.6948, 0.0162], ["C", "2a", 0.211, 0.5974, 0.2784], ["C", "2a", 0.2422, 0.1578, 0.3776], ["C", "2a", 0.3535, 0.2827, 0.4047], ["H", "2a", 0.0013, 0.4182, 0.0717], ["H", "2a", 0.067, 0.9321, 0.3981], ["H", "2a", 0.0572, 0.1427, 0.4374], ["H", "2a", 0.0944, 0.534, 0.3386], ["H", "2a", 0.1646, 0.123, 0.9096], ["H", "2a", 0.1444, 0.3504, 0.7576], ["H", "2a", 0.1815, 0.3445, 0.3541], ["H", "2a", 0.2015, 0.6822, 0.3351], ["H", "2a", 0.2867, 0.957, 0.1671], ["H", "2a", 0.2774, 0.485, 0.7027], ["H", "2a", 0.3271, 0.155, 0.1423], ["H", "2a", 0.4147, 0.096, 0.4293], ["H", "2a", 0.4195, 0.3017, 0.5316], ["H", "2a", 0.4409, 0.571, 0.2937], ["H", "2a", 0.4427, 0.3908, -0.0019], ["H", "2a", 0.542, 0.2979, 0.3476], ["O", "2a", 0.1032, 0.7028, 0.86], ["O", "2a", 0.4026, 0.4713, 0.0241], ["O", "2a", 0.4151, 0.7568, 0.0762]], "relaxed_in": "r²SCAN+rVV10", "starting_structure": "a measured one from the Crystallography Open Database"}, "ground_state": {"method": "r²SCAN+rVV10", "program": "dft", "energy_above_hull_meV_per_atom": 113, "magnetic_order": "none"}, "notes_on_the_results": {"notes": ["Electrons, whose edge lies at Γ: 2.13 mₑ along b, 3.61 along a and 560 normal to the ab plane, with a harmonic mean of 4.00. Their density-of-states mass, with all bands and valleys, is 5.23 mₑ. At the edge's own wavevector, the next band lies 0.22 eV higher. Among the states within 0.1 eV of the edge, that vertical distance falls to about 0.05 eV.", "Holes, whose edge lies at a point near k = (0.31, 0, 0.12): 7.43 mₑ along b, 70 normal to the ab plane and 160 along a, with a harmonic mean of 19.3. Their density-of-states mass, with all bands and valleys, is 16.5 mₑ. At the edge's own wavevector, the next band lies 0.13 eV lower. Among the states within 0.1 eV of the edge, that vertical distance falls to zero.", "The remaining notes are on the crystal's structure and ground state.", "Its volume ends 6% smaller than in the measured structure from which it began. The calculation leaves out thermal and zero-point expansion."], "on_the_method": {"known_error": "We have no test on crystals of molecules or on bands as narrow as its electrons' and holes', whose masses depend strongly on the functional, and whose real carriers often hop as small polarons."}}, "run_times": {"this_property": ["r²SCAN+rVV10 single point with band energies, 6 runs (56 atoms, 20 k-points): from 10 s (bands at 1 k-point) to 87 s (bands at 320 k-points) on 16 vCPUs (AMD EPYC), summing to 4.1 min.", "BoltzTraP2, band interpolation and Boltzmann transport (56 atoms, 6 bands, 472 irreducible k-points): 4 s on 4 vCPUs (AMD EPYC).", "Together these used 66 vCPU-minutes."]}}